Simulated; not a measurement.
{"material": "amorphous HfSiO₄", "defect": "W in place of Hf", "method": "These results are calculated by density functional theory, in the hybrid HSE06 unless a key names another functional. The film is modelled by 6 periodic cells, with no surface, which were chosen from 8 for a low energy, a wide gap and few dangling bonds. First the learned potential PET-MAD-S 1.6 quenched them from the melt at about 70 K/ps, with springs to keep hot anions from pairing. r²SCAN then aged each by keeping whichever of over 100 local disturbances lowered it, and r²SCAN+rVV10 relaxed it to zero stress. Plain r²SCAN then relaxed its atoms once more. Each site is a random Hf atom of a cell. The film only relaxes about the defect, and isn't melted or annealed with it, so an impurity that was there during growth may be bonded otherwise. Our plane-wave PAW DFT code relaxed each charge at fixed volume and spin, first in r²SCAN (500 eV) from distorted starts and from the neighbouring charges' structures, and then in HSE06 (450 eV) from the best of those, at Γ. Spin–orbit coupling and zero-point motion are left out. Charged cells have Kumagai and Oba's correction, and vertical levels that of Gake et al., both in our own code, with the film's dielectric constants from perturbation theory in r²SCAN, at Γ in one to three of its cells.", "known_error": "In our tests, mostly on vacancies, H and main-group guests in oxides and nitrides, a site's thermodynamic level in HSE06 moved by 0.05 eV in VASP at the same structures (root mean square), by 0.2 in a cell four times as large, and by 0.2 with 60% more starts, which moved a mean of six sites by 0.1. Most hardly moved, and a few by 1 eV or more. Those starts moved HSE06's vertical levels by 0.4 eV, and formation energies in both HSE06 and r²SCAN by 0.2, apart from two sites in Si₃N₄. Where we compared them, HSE06's gaps of such cells lay from about 1.5 eV under measured ones (SiO₂ and AlN) to about 1 over (Nb₂O₅), so whether a level near an edge is in a real film's gap isn't settled.", "check_against_measurements": "In HSE06, eleven vertical levels in amorphous oxides were 0.9 eV from measured absorption, photoemission and detrapping energies (root mean square), which misses our bar of 0.6, though an absorption also has the attraction that these leave out. The error in a change was 1.2 eV, against 2.1 for predicting none. HSE06's thermodynamic levels in two silicate glasses failed against redox potentials in melts: under 80% of pairs were in order, and changes were worse than predicting none. A melt compensates each charge and these cells don't, and the errors follow the defect's charge, by about 1 eV for each unit.", "definitions": "A level is the Fermi level at which two relaxed charges are equal in energy, whatever barrier lies between them. A vertical level keeps the atoms of its first charge, and has no attraction between electron and hole. Each method's edges are its own highest filled and lowest empty levels of the same cell with nothing added. They can be tail states, and they and the film's own traps can lie on the miscoordinated atoms that a fast quench leaves. U is the level at which a charge gains an electron less that at which it loses one. It is given only at sites where every carrier is on or beside the defect, and the spin on the W changes in both steps with no bond between anions made or broken, so its mean needn't be the difference of the mean levels. A carrier counts as spread if under about half of it lies in a sphere of 15 atoms' volume. So small a cell can't hold a shallow, hydrogen-like state. A state with no unpaired electron is spin-restricted. Each method has its own state of each charge, which is the lowest that it found, except that one with a spread carrier has to be 0.7 eV lower to count, and one with a carrier trapped elsewhere 0.5 eV. Charges that weren't tried can be lower, as the film itself can trap further carriers. A bond is any contact within 0.45 Å of the covalent radii's sum that no third atom bridges at over 80°. Formation energies have the Fermi level at the method's own valence edge, and exchange atoms with bcc W and hcp Hf. They leave out what the glass itself gained, where undoing the defect shows a gain. If the W held all the change, its formal valence would be the charge plus 4. An atom's spin or share is that in its Voronoi cell.", "charges_tried": ["+2", "+1", "0", "−1"], "site": "1 of 6", "place_angstrom": [8.77, 5.44, 6.01], "bonds_of_the_Hf_that_was_there_in_r2scan": "O at 1.92, O at 2.02, O at 2.03, O at 2.11, O at 2.16 Å", "the_host_cells_atoms_by_number_of_bonds_in_r2scan": {"Hf": {"5": 2, "6": 12, "7": 2, "8": 2}, "O": {"2": 36, "3": 31, "4": 5}, "Si": {"4": 17, "5": 1}}, "structure_before_relaxing_made_from_the_r2scan_host": {"lattice_angstrom": [[11.572, 0.355, 0.356], [0.357, 11.033, -0.283], [0.352, -0.285, 11.253]], "positions_angstrom": {"Hf1": [3.25, 3.2, 6.67], "Hf2": [0.59, 6.2, 6.61], "Hf3": [2.67, 8.62, 6.15], "Hf4": [2.84, 6.57, 9.41], "Hf5": [0.67, 9.71, -0.12], "Hf6": [3.5, 2.41, 3.36], "Hf7": [0.32, 1.63, 1.77], "Hf8": [6.57, 3.13, 6.55], "Hf9": [3.47, 0.75, 0.31], "Hf10": [0.49, 3.52, 4.79], "Hf11": [5.27, 6.72, 6.67], "Hf12": [10.59, 7.65, 10.1], "Hf13": [1.68, 0.74, 9.2], "Hf14": [11.48, 4.37, 10.07], "Hf15": [1.31, 0.48, 5.88], "Hf16": [6.05, 4.79, 9.26], "Hf17": [9.54, 1.51, 6.75], "O18": [0.95, 11.45, 3.17], "O19": [2.25, 2.2, 5.0], "O20": [1.36, 9.3, 1.7], "O21": [9.23, 7.22, 6.86], "O22": [10.44, 0.63, 1.52], "O23": [2.72, 4.37, 1.02], "O24": [3.57, 7.61, -0.39], "O25": [12.03, 2.6, 9.55], "O26": [6.79, 7.86, 6.3], "O27": [2.51, 6.87, 7.48], "O28": [1.27, 7.74, 10.05], "O29": [8.77, 8.81, 4.76], "O30": [7.35, 1.3, 6.93], "O31": [4.82, 6.25, 8.56], "O32": [0.79, 5.78, 1.98], "O33": [4.19, 7.6, 5.08], "O34": [7.98, 6.93, 1.69], "O35": [8.7, 7.55, 10.51], "O36": [-0.24, 2.93, 3.08], "O37": [8.14, 6.01, 4.29], "O38": [10.87, 5.4, 5.78], "O39": [4.35, 8.7, 7.47], "O40": [11.38, 2.32, 6.17], "O41": [5.96, 10.83, 7.88], "O42": [2.33, 1.64, 7.45], "O43": [4.88, 3.63, 7.69], "O44": [1.59, -0.82, 7.57], "O45": [10.54, 9.04, 8.75], "O46": [7.94, 2.31, 10.97], "O47": [0.63, 8.27, 6.69], "O48": [7.37, 4.51, 2.29], "O49": [1.61, 0.21, 11.35], "O50": [9.88, 5.38, 2.55], "O51": [4.13, 5.16, 5.46], "O52": [1.75, 9.58, 4.54], "O53": [8.53, -0.8, 2.84], "O54": [9.13, 0.39, 5.13], "O55": [3.86, 10.68, 9.33], "O56": [8.26, 9.83, 7.06], "O57": [7.31, 3.33, 8.68], "O58": [2.26, 4.65, 9.83], "O59": [8.8, 3.46, 6.42], "O60": [4.78, 4.02, 10.45], "O61": [3.35, 6.24, 2.9], "O62": [3.01, 2.12, 10.37], "O63": [1.59, 4.37, 6.51], "O64": [11.44, 6.11, 8.83], "O65": [4.05, 9.95, 0.64], "O66": [9.31, 1.62, 8.73], "O67": [11.15, 5.99, 11.46], "O68": [11.04, 9.53, 3.81], "O69": [12.18, 10.65, 9.55], "O70": [4.76, 1.98, 5.74], "O71": [7.08, 1.96, 2.25], "O72": [11.33, 11.1, 6.94], "O73": [7.05, 5.64, 10.69], "O74": [2.15, 4.15, 3.54], "O75": [9.59, 4.01, 9.84], "O76": [5.38, 1.24, 0.36], "O77": [3.33, -0.32, 5.83], "O78": [6.33, 10.63, 5.29], "O79": [10.3, 9.41, 0.4], "O80": [6.86, 3.3, 4.59], "O81": [6.02, 8.14, 0.68], "O82": [4.99, 3.48, 2.77], "O83": [5.7, 8.91, 9.7], "O84": [4.37, 0.65, 3.6], "O85": [2.46, 1.77, 1.84], "O86": [7.9, 0.17, 0.53], "O87": [1.85, 6.72, 5.0], "O88": [11.48, 3.96, 0.87], "O89": [6.81, 5.27, 6.91], "Si90": [6.59, 3.31, 3.01], "Si91": [7.07, 10.86, 6.71], "Si92": [3.26, 3.67, 10.72], "Si93": [2.26, 5.2, 2.3], "Si94": [9.12, -0.37, 1.41], "Si95": [0.91, 9.81, 3.16], "Si96": [11.12, 5.43, 1.56], "Si97": [4.96, 9.76, 8.54], "Si98": [8.31, 8.41, 6.26], "Si99": [9.52, 10.05, 4.04], "Si100": [4.74, 8.7, -0.11], "Si101": [7.26, 7.19, 0.26], "Si102": [11.75, 9.94, 8.05], "Si103": [6.94, 1.49, 0.7], "Si104": [8.58, 2.77, 9.56], "Si105": [3.35, 6.29, 4.53], "Si106": [4.61, 0.39, 5.17], "Si107": [8.31, 5.74, 2.7], "W108": [8.77, 5.44, 6.01]}}, "gap_in_hse06_ev": 5.88, "gap_in_r2scan_ev": 4.72, "levels": [{"charges": "+2/+1", "above_valence_edge_in_hse06_ev": 2.56, "below_conduction_edge_in_hse06_ev": 3.32, "above_valence_edge_in_r2scan_ev": 1.84}, {"charges": "+1/0", "above_valence_edge_in_hse06_ev": 3.47, "below_conduction_edge_in_hse06_ev": 2.41, "above_valence_edge_in_r2scan_ev": 2.75}, {"charges": "0/−1", "above_valence_edge_in_hse06_ev": 4.52, "below_conduction_edge_in_hse06_ev": 1.36, "above_valence_edge_in_r2scan_ev": 3.7}], "vertical_levels": [{"from_charge": "+2", "to_charge": "+1", "above_valence_edge_in_hse06_ev": 3.81, "below_conduction_edge_in_hse06_ev": 2.07}, {"from_charge": "+1", "to_charge": "+2", "above_valence_edge_in_hse06_ev": 0.96, "below_conduction_edge_in_hse06_ev": 4.92}, {"from_charge": "+1", "to_charge": "0", "above_valence_edge_in_hse06_ev": 4.72, "below_conduction_edge_in_hse06_ev": 1.16}, {"from_charge": "0", "to_charge": "+1", "above_valence_edge_in_hse06_ev": 2.18, "below_conduction_edge_in_hse06_ev": 3.7}, {"from_charge": "0", "to_charge": "−1", "above_valence_edge_in_hse06_ev": 5.97, "below_conduction_edge_in_hse06_ev": -0.09, "notes_on_hse06": ["Here it lies within the conduction band."]}, {"from_charge": "−1", "to_charge": "0", "above_valence_edge_in_hse06_ev": 3.15, "below_conduction_edge_in_hse06_ev": 2.73}], "u_by_charge_in_hse06_ev": {"+1": 0.91, "0": 1.05}, "states_in_hse06": [{"charge": "+2", "unpaired_electrons": 0, "lowest_of_the_charges_tried_at_fermi_levels": "below 2.56 eV", "formation_energy_in_r2scan_ev": 1.61, "correction_included_in_hse06_ev": 0.55, "bonds_of_the_added_W": "O at 1.77, O at 1.81, O at 1.87, O at 1.87, O at 1.99 Å", "unpaired_electrons_tried_in_either_method": [0], "starts": {"HSE06": 1, "r²SCAN": 8}, "largest_force_ev_per_angstrom": 0.01, "relaxed_positions_of_atoms_that_moved_over_0.15_angstrom": {"Hf6": [3.51, 2.65, 3.16], "Hf12": [10.54, 7.57, 10.23], "Hf15": [1.58, 0.55, 5.69], "Hf17": [9.66, 1.4, 6.75], "O19": [2.39, 2.35, 4.91], "O21": [9.05, 7.11, 6.75], "O23": [2.82, 4.32, 1.12], "O26": [6.66, 7.86, 6.17], "O32": [0.87, 5.88, 1.83], "O33": [4.08, 7.7, 5.13], "O34": [7.89, 6.92, 1.85], "O35": [8.68, 7.43, 10.65], "O37": [8.33, 5.87, 4.34], "O42": [2.45, 1.77, 7.43], "O43": [4.99, 3.87, 7.6], "O44": [1.69, -0.59, 7.37], "O45": [10.3, 8.9, 8.82], "O46": [7.81, 2.31, 10.87], "O47": [0.65, 8.26, 6.93], "O48": [7.6, 4.39, 2.33], "O50": [10.01, 5.47, 2.59], "O57": [7.39, 3.52, 8.61], "O59": [8.94, 3.65, 6.34], "O66": [9.35, 1.76, 8.69], "O69": [12.2, 10.52, 9.45], "O70": [4.9, 2.06, 5.87], "O72": [11.05, 10.89, 7.04], "O73": [6.94, 5.61, 10.91], "O74": [2.12, 4.31, 3.56], "O77": [3.46, -0.18, 5.56], "O78": [6.44, 10.76, 5.2], "O82": [5.11, 3.68, 2.77], "O84": [4.56, 1.03, 3.54], "O89": [7.04, 5.34, 6.66], "Si98": [8.16, 8.41, 6.14], "Si101": [7.19, 7.18, 0.4], "Si102": [11.44, 9.81, 8.15], "Si106": [4.77, 0.58, 5.06]}}, {"charge": "+1", "unpaired_electrons": 1, "carriers": "on or beside the defect", "lowest_of_the_charges_tried_at_fermi_levels": "above 2.56 eV and below 3.47 eV", "formation_energy_in_r2scan_ev": 3.45, "correction_included_in_hse06_ev": 0.15, "bonds_of_the_added_W": "O at 1.80, O at 1.85, O at 1.94, O at 2.00, O at 2.07 Å", "atoms_with_most_spin": [{"atom": "W108", "spin": 0.74}], "unpaired_electrons_tried_in_either_method": [1], "starts": {"HSE06": 1, "r²SCAN": 11}, "largest_force_ev_per_angstrom": 0.024, "relaxed_positions_of_atoms_that_moved_over_0.15_angstrom": {"Hf2": [0.54, 6.06, 6.8], "Hf3": [2.58, 8.49, 6.27], "Hf4": [2.92, 6.45, 9.52], "Hf5": [1.11, 9.41, -0.17], "Hf6": [3.5, 2.92, 3.26], "Hf9": [3.49, 0.92, 0.35], "Hf10": [0.36, 3.41, 4.84], "Hf11": [5.45, 6.97, 6.82], "Hf12": [10.51, 7.58, 10.31], "Hf13": [1.68, 0.62, 9.1], "Hf14": [11.36, 4.25, 10.14], "Hf15": [1.57, 0.46, 5.71], "Hf17": [9.62, 1.26, 6.77], "O18": [1.15, 11.34, 3.23], "O20": [1.51, 9.17, 1.74], "O22": [10.43, 0.79, 1.61], "O24": [3.18, 8.3, -0.59], "O25": [12.01, 2.46, 9.74], "O26": [6.84, 8.14, 6.3], "O27": [2.56, 6.68, 7.63], "O28": [1.17, 7.38, 10.08], "O30": [7.43, 1.43, 6.79], "O31": [5.09, 6.56, 8.73], "O32": [0.69, 6.02, 1.69], "O33": [4.16, 7.19, 5.29], "O34": [7.62, 6.85, 1.92], "O35": [8.62, 7.55, 10.84], "O36": [-0.46, 2.69, 3.24], "O37": [8.02, 5.97, 4.47], "O40": [11.4, 2.15, 6.25], "O41": [6.05, 10.85, 7.73], "O43": [4.81, 4.02, 7.6], "O44": [1.78, -0.75, 7.37], "O45": [10.29, 8.89, 8.86], "O47": [0.66, 8.15, 6.97], "O48": [7.7, 4.32, 2.42], "O49": [1.72, 0.08, 11.29], "O50": [9.9, 5.65, 2.77], "O51": [3.73, 4.58, 4.96], "O52": [1.85, 9.39, 4.58], "O53": [8.66, -0.89, 2.73], "O54": [9.24, 0.34, 5.04], "O55": [3.95, 10.85, 9.26], "O56": [8.4, 10.0, 6.88], "O57": [7.15, 3.34, 8.67], "O58": [1.86, 4.65, 10.0], "O59": [8.82, 3.7, 6.43], "O60": [4.23, 4.76, 10.28], "O61": [3.12, 6.3, 2.96], "O62": [3.15, 2.27, 10.39], "O63": [1.44, 4.27, 6.64], "O64": [11.22, 6.02, 8.91], "O65": [4.22, 10.16, 0.74], "O67": [10.78, 5.83, 11.48], "O69": [12.37, 10.33, 9.48], "O70": [4.84, 2.01, 6.05], "O72": [11.15, 10.84, 7.11], "O73": [7.04, 5.5, 10.8], "O74": [1.68, 4.26, 3.4], "O75": [9.49, 3.98, 9.7], "O77": [3.45, -0.15, 5.44], "O78": [6.42, 10.8, 5.1], "O79": [10.56, 9.48, 0.38], "O81": [5.69, 7.94, 0.57], "O82": [5.13, 3.7, 2.52], "O83": [5.74, 9.1, 9.69], "O84": [4.58, 1.3, 3.6], "O87": [1.77, 6.62, 5.17], "O88": [11.38, 3.97, 1.05], "O89": [6.87, 5.42, 6.8], "Si91": [7.13, 10.98, 6.55], "Si92": [3.02, 3.8, 10.79], "Si93": [2.01, 5.36, 2.26], "Si94": [9.28, -0.33, 1.35], "Si95": [1.04, 9.7, 3.18], "Si96": [10.97, 5.47, 1.6], "Si97": [5.02, 9.89, 8.49], "Si98": [8.39, 8.53, 6.16], "Si99": [9.63, 10.01, 3.92], "Si100": [4.67, 8.93, -0.16], "Si101": [7.09, 7.11, 0.4], "Si102": [11.5, 9.71, 8.2], "Si105": [3.18, 6.07, 4.57], "Si106": [4.75, 0.67, 5.05]}}, {"charge": "0", "unpaired_electrons": 2, "carriers": "on or beside the defect", "lowest_of_the_charges_tried_at_fermi_levels": "above 3.47 eV and below 4.52 eV", "formation_energy_in_r2scan_ev": 6.19, "bonds_of_the_added_W": "O at 1.89, O at 1.92, O at 2.01, O at 2.02, O at 2.20 Å", "atoms_with_most_spin": [{"atom": "W108", "spin": 1.5}], "unpaired_electrons_tried_in_either_method": [0, 2], "starts": {"HSE06": 1, "r²SCAN": 15}, "largest_force_ev_per_angstrom": 0.035, "relaxed_positions_of_atoms_that_moved_over_0.15_angstrom": {"Hf2": [0.48, 6.09, 6.76], "Hf3": [2.58, 8.49, 6.26], "Hf4": [2.94, 6.46, 9.48], "Hf5": [1.11, 9.42, -0.19], "Hf6": [3.51, 2.89, 3.28], "Hf9": [3.51, 0.94, 0.32], "Hf11": [5.48, 6.98, 6.78], "Hf12": [10.52, 7.6, 10.28], "Hf13": [1.68, 0.63, 9.1], "Hf14": [11.36, 4.27, 10.14], "Hf15": [1.54, 0.46, 5.73], "O18": [1.16, 11.36, 3.2], "O20": [1.52, 9.19, 1.72], "O21": [9.35, 7.24, 6.72], "O22": [10.44, 0.81, 1.59], "O24": [3.17, 8.31, -0.6], "O25": [12.03, 2.48, 9.75], "O26": [6.92, 8.11, 6.31], "O27": [2.52, 6.74, 7.61], "O28": [1.17, 7.39, 10.07], "O29": [8.87, 8.8, 4.64], "O30": [7.41, 1.39, 6.79], "O31": [5.02, 6.59, 8.67], "O32": [0.67, 6.01, 1.73], "O33": [4.16, 7.19, 5.26], "O34": [7.58, 6.82, 1.89], "O35": [8.63, 7.57, 10.84], "O36": [-0.46, 2.71, 3.22], "O37": [7.91, 5.94, 4.45], "O40": [11.42, 2.18, 6.23], "O41": [6.08, 10.83, 7.73], "O43": [4.79, 3.96, 7.62], "O44": [1.79, -0.75, 7.37], "O45": [10.3, 8.94, 8.86], "O47": [0.63, 8.19, 6.92], "O48": [7.69, 4.3, 2.39], "O49": [1.74, 0.1, 11.28], "O50": [9.85, 5.66, 2.76], "O51": [3.73, 4.58, 4.95], "O52": [1.84, 9.41, 4.57], "O53": [8.66, -0.85, 2.73], "O54": [9.25, 0.37, 5.04], "O55": [3.95, 10.86, 9.24], "O56": [8.43, 9.98, 6.87], "O57": [7.13, 3.3, 8.71], "O58": [1.88, 4.66, 9.94], "O60": [4.27, 4.79, 10.22], "O61": [3.12, 6.3, 2.94], "O62": [3.18, 2.29, 10.37], "O63": [1.46, 4.31, 6.62], "O64": [11.22, 6.04, 8.9], "O65": [4.23, 10.17, 0.72], "O67": [10.79, 5.86, 11.48], "O69": [12.37, 10.35, 9.47], "O70": [4.84, 2.0, 6.04], "O72": [11.18, 10.93, 7.1], "O74": [1.71, 4.23, 3.36], "O75": [9.5, 3.99, 9.7], "O76": [5.46, 1.25, 0.23], "O77": [3.43, -0.16, 5.45], "O78": [6.41, 10.76, 5.11], "O79": [10.58, 9.5, 0.38], "O80": [6.69, 3.23, 4.56], "O81": [5.69, 7.94, 0.55], "O82": [5.12, 3.66, 2.48], "O83": [5.74, 9.09, 9.67], "O84": [4.57, 1.25, 3.59], "O86": [8.03, 0.16, 0.46], "O87": [1.77, 6.63, 5.15], "O88": [11.36, 3.99, 1.04], "Si91": [7.15, 10.93, 6.54], "Si92": [3.06, 3.83, 10.73], "Si93": [2.02, 5.35, 2.23], "Si94": [9.29, -0.32, 1.35], "Si95": [1.05, 9.72, 3.16], "Si96": [10.94, 5.49, 1.61], "Si97": [5.02, 9.89, 8.47], "Si98": [8.47, 8.5, 6.16], "Si99": [9.63, 10.04, 3.93], "Si100": [4.67, 8.93, -0.18], "Si101": [7.09, 7.11, 0.36], "Si102": [11.49, 9.77, 8.16], "Si105": [3.18, 6.07, 4.56], "Si106": [4.74, 0.64, 5.06], "Si107": [8.23, 5.72, 2.85]}}, {"charge": "−1", "unpaired_electrons": 3, "carriers": "on or beside the defect", "lowest_of_the_charges_tried_at_fermi_levels": "above 4.52 eV", "formation_energy_in_r2scan_ev": 9.89, "correction_included_in_hse06_ev": 0.19, "bonds_of_the_added_W": "O at 1.97, O at 2.02, O at 2.04, O at 2.21, O at 2.22 Å", "atoms_with_most_spin": [{"atom": "W108", "spin": 2.27}, {"atom": "O37", "spin": 0.14, "from_the_added_atom_angstrom": 2.0, "bonds": "Si at 1.61, W at 2.02 Å"}, {"atom": "O59", "spin": 0.11, "from_the_added_atom_angstrom": 2.0, "bonds": "W at 1.97, Hf at 2.17, Hf at 2.21 Å"}, {"atom": "O38", "spin": 0.11, "from_the_added_atom_angstrom": 2.0, "bonds": "Hf at 1.99, W at 2.04, Hf at 2.06 Å"}], "other_minima": [{"uncorrected_energy_over_this_in_hse06_ev": 0.52, "unpaired_electrons": 1}], "unpaired_electrons_tried_in_either_method": [1, 3], "starts": {"HSE06": 2, "r²SCAN": 21}, "largest_force_ev_per_angstrom": 0.025, "relaxed_positions_of_atoms_that_moved_over_0.15_angstrom": {"Hf2": [0.31, 6.12, 6.67], "Hf3": [2.59, 8.47, 6.28], "Hf5": [1.08, 9.41, -0.18], "Hf6": [3.52, 2.82, 3.33], "Hf9": [3.53, 0.92, 0.33], "Hf10": [0.37, 3.39, 4.8], "Hf11": [5.54, 6.99, 6.77], "Hf12": [10.5, 7.6, 10.25], "Hf14": [11.36, 4.27, 10.12], "Hf15": [1.45, 0.43, 5.81], "O18": [1.14, 11.34, 3.19], "O20": [1.51, 9.16, 1.74], "O21": [9.62, 7.33, 6.59], "O22": [10.48, 0.78, 1.53], "O24": [3.16, 8.3, -0.59], "O25": [12.03, 2.46, 9.8], "O26": [7.07, 8.05, 6.46], "O27": [2.51, 6.79, 7.61], "O28": [1.15, 7.39, 10.08], "O29": [8.78, 8.86, 4.57], "O30": [7.36, 1.33, 6.78], "O31": [5.0, 6.58, 8.64], "O32": [0.66, 5.98, 1.74], "O33": [4.18, 7.15, 5.28], "O34": [7.6, 6.85, 1.88], "O35": [8.61, 7.55, 10.8], "O36": [-0.47, 2.67, 3.19], "O37": [7.95, 6.15, 4.5], "O39": [4.44, 8.81, 7.37], "O40": [11.38, 2.17, 6.21], "O41": [6.15, 10.77, 7.79], "O43": [4.74, 3.89, 7.66], "O44": [1.82, -0.8, 7.44], "O45": [10.31, 8.99, 8.86], "O47": [0.62, 8.21, 6.91], "O48": [7.64, 4.39, 2.5], "O49": [1.78, 0.07, 11.29], "O50": [9.84, 5.67, 2.75], "O51": [3.7, 4.55, 4.97], "O52": [1.77, 9.39, 4.6], "O53": [8.64, -0.79, 2.7], "O54": [9.26, 0.4, 5.01], "O55": [3.99, 10.85, 9.24], "O56": [8.51, 9.99, 6.82], "O57": [7.1, 3.24, 8.73], "O58": [1.88, 4.63, 9.89], "O60": [4.26, 4.79, 10.21], "O61": [3.1, 6.26, 2.96], "O62": [3.18, 2.28, 10.37], "O63": [1.41, 4.33, 6.61], "O64": [11.2, 6.06, 8.88], "O65": [4.25, 10.16, 0.73], "O66": [9.15, 1.53, 8.71], "O67": [10.8, 5.86, 11.46], "O69": [12.36, 10.36, 9.5], "O70": [4.78, 1.95, 6.07], "O72": [11.28, 10.99, 7.09], "O74": [1.72, 4.16, 3.33], "O75": [9.51, 3.95, 9.63], "O76": [5.47, 1.28, 0.25], "O77": [3.36, -0.21, 5.49], "O79": [10.55, 9.47, 0.37], "O80": [6.63, 3.22, 4.59], "O81": [5.68, 7.9, 0.56], "O82": [5.09, 3.63, 2.51], "O84": [4.55, 1.17, 3.63], "O86": [8.03, 0.2, 0.44], "O87": [1.76, 6.62, 5.16], "O88": [11.34, 3.99, 1.03], "Si91": [7.16, 10.86, 6.55], "Si92": [3.06, 3.83, 10.7], "Si93": [2.01, 5.3, 2.23], "Si94": [9.3, -0.31, 1.31], "Si95": [1.02, 9.7, 3.17], "Si96": [10.92, 5.49, 1.6], "Si98": [8.59, 8.48, 6.12], "Si99": [9.6, 10.07, 3.9], "Si100": [4.66, 8.9, -0.17], "Si101": [7.08, 7.08, 0.36], "Si102": [11.52, 9.79, 8.16], "Si105": [3.17, 6.04, 4.58], "Si106": [4.68, 0.58, 5.12], "Si107": [8.22, 5.81, 2.96], "W108": [8.81, 5.33, 6.14]}}]}